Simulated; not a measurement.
{"series": "Responses to fields and strains: GaN with n Zn on cation sites and n Si on cation sites, in a cell of 48 formula units, stress-free", "what_changes": "the number n", "about": "These values are gathered from the members' own records, and the series may have further members that aren't given here. A pair of members is compared in the methods that have both. The methods disagree on it if two put it in opposite orders, each by more than any stated margin, and it's otherwise too close to tell if one is within that margin. Signs are counted likewise. A percentage is null where the mean size is within the margin. Agreement between methods doesn't show that they're right.", "quantities": [{"quantity": "the wurtzite phase's static permittivity along c", "methods_and_checks": ["DFT, for one domain at 0 K, from structures that the learned potential PET-MAD proposed. Each functional has its own relaxations. Against measurements, the static permittivity of stress-free cells in r²SCAN+rVV10 had errors of +0 to +1% (2 values) in GaN."], "members": [{"member": "n = 0 (Ga48N48)", "r²SCAN+rVV10": 10.54, "r²SCAN": 10.63, "PBEsol": 11.19, "LDA": 10.7, "HSE06": 10.28}, {"member": "n = 2 (Ga44Zn2Si2N48)", "r²SCAN+rVV10": 10.6, "r²SCAN": 10.7, "PBEsol": 11.26, "LDA": 10.78, "HSE06": 10.35}, {"member": "n = 4 (Ga40Zn4Si4N48)", "r²SCAN+rVV10": 10.88, "r²SCAN": 10.99, "PBEsol": 11.59, "LDA": 11.09, "HSE06": 10.65}, {"member": "n = 6 (Ga36Zn6Si6N48)", "r²SCAN+rVV10": 10.97, "r²SCAN": 11.08, "PBEsol": 11.7, "LDA": 11.2, "HSE06": 10.72}, {"member": "n = 8 (Ga32Zn8Si8N48)", "r²SCAN+rVV10": 10.88, "r²SCAN": 10.99, "PBEsol": 11.59, "LDA": 11.1, "HSE06": 10.64}, {"member": "n = 12 (Ga24Zn12Si12N48)", "r²SCAN+rVV10": 10.76, "r²SCAN": 10.86, "PBEsol": 11.46, "LDA": 10.99, "HSE06": 10.52}], "agreement": {"margin": 0.05, "all methods": {"on_each_member's_sign": {"agree": 6, "disagree": 0}, "on_each_pair's_order": {"agree": 14, "disagree": 0, "too_close_to_tell": 1}}, "r²SCAN against r²SCAN+rVV10": {"on_each_member's_sign": {"agree": 6, "disagree": 0}, "on_each_pair's_order": {"agree": 14, "disagree": 0, "too_close_to_tell": 1}, "mean_difference": 0.103, "mean_absolute_difference_as_percent_of_the_mean_size": 1.0, "mean_absolute_difference_in_changes_between_members_as_percent_of_their_mean_size": 4.5}, "PBEsol against r²SCAN+rVV10": {"on_each_member's_sign": {"agree": 6, "disagree": 0}, "on_each_pair's_order": {"agree": 14, "disagree": 0, "too_close_to_tell": 1}, "mean_difference": 0.693, "mean_absolute_difference_as_percent_of_the_mean_size": 6.4, "mean_absolute_difference_in_changes_between_members_as_percent_of_their_mean_size": 18.0}, "LDA against r²SCAN+rVV10": {"on_each_member's_sign": {"agree": 6, "disagree": 0}, "on_each_pair's_order": {"agree": 14, "disagree": 0, "too_close_to_tell": 1}, "mean_difference": 0.205, "mean_absolute_difference_as_percent_of_the_mean_size": 1.9, "mean_absolute_difference_in_changes_between_members_as_percent_of_their_mean_size": 16.4}, "HSE06 against r²SCAN+rVV10": {"on_each_member's_sign": {"agree": 6, "disagree": 0}, "on_each_pair's_order": {"agree": 14, "disagree": 0, "too_close_to_tell": 1}, "mean_difference": -0.245, "mean_absolute_difference_as_percent_of_the_mean_size": 2.3, "mean_absolute_difference_in_changes_between_members_as_percent_of_their_mean_size": 6.1}}}, {"quantity": "the wurtzite phase's e33, in C/m²", "methods_and_checks": ["DFT, for one domain at 0 K, from structures that the learned potential PET-MAD proposed. Each functional has its own relaxations. This quantity wasn't checked against measurements in GaN."], "members": [{"member": "n = 0 (Ga48N48)", "r²SCAN+rVV10": 0.79, "r²SCAN": 0.73, "PBEsol": 0.75, "LDA": 0.81, "HSE06": 0.77}, {"member": "n = 2 (Ga44Zn2Si2N48)", "r²SCAN+rVV10": 0.79, "r²SCAN": 0.72, "PBEsol": 0.75, "LDA": 0.81, "HSE06": 0.76}, {"member": "n = 4 (Ga40Zn4Si4N48)", "r²SCAN+rVV10": 0.74, "r²SCAN": 0.67, "PBEsol": 0.71, "LDA": 0.78, "HSE06": 0.71}, {"member": "n = 6 (Ga36Zn6Si6N48)", "r²SCAN+rVV10": 0.74, "r²SCAN": 0.66, "PBEsol": 0.71, "LDA": 0.78, "HSE06": 0.7}, {"member": "n = 8 (Ga32Zn8Si8N48)", "r²SCAN+rVV10": 0.74, "r²SCAN": 0.67, "PBEsol": 0.72, "LDA": 0.79, "HSE06": 0.7}, {"member": "n = 12 (Ga24Zn12Si12N48)", "r²SCAN+rVV10": 0.79, "r²SCAN": 0.73, "PBEsol": 0.78, "LDA": 0.84, "HSE06": 0.77}], "agreement": {"margin": 0.015, "all methods": {"on_each_member's_sign": {"agree": 6, "disagree": 0}, "on_each_pair's_order": {"agree": 9, "disagree": 0, "too_close_to_tell": 6}}, "r²SCAN against r²SCAN+rVV10": {"on_each_member's_sign": {"agree": 6, "disagree": 0}, "on_each_pair's_order": {"agree": 9, "disagree": 0, "too_close_to_tell": 6}, "mean_difference": -0.0683, "mean_absolute_difference_as_percent_of_the_mean_size": 8.9, "mean_absolute_difference_in_changes_between_members_as_percent_of_their_mean_size": 28.9}, "PBEsol against r²SCAN+rVV10": {"on_each_member's_sign": {"agree": 6, "disagree": 0}, "on_each_pair's_order": {"agree": 9, "disagree": 0, "too_close_to_tell": 6}, "mean_difference": -0.0283, "mean_absolute_difference_as_percent_of_the_mean_size": 3.7, "mean_absolute_difference_in_changes_between_members_as_percent_of_their_mean_size": 46.7}, "LDA against r²SCAN+rVV10": {"on_each_member's_sign": {"agree": 6, "disagree": 0}, "on_each_pair's_order": {"agree": 9, "disagree": 0, "too_close_to_tell": 6}, "mean_difference": 0.0367, "mean_absolute_difference_as_percent_of_the_mean_size": 4.8, "mean_absolute_difference_in_changes_between_members_as_percent_of_their_mean_size": 53.3}, "HSE06 against r²SCAN+rVV10": {"on_each_member's_sign": {"agree": 6, "disagree": 0}, "on_each_pair's_order": {"agree": 9, "disagree": 0, "too_close_to_tell": 6}, "mean_difference": -0.03, "mean_absolute_difference_as_percent_of_the_mean_size": 3.9, "mean_absolute_difference_in_changes_between_members_as_percent_of_their_mean_size": 35.6}}}, {"quantity": "the wurtzite phase's d33 with its plane clamped, in pm/V", "methods_and_checks": ["DFT, for one domain at 0 K, from structures that the learned potential PET-MAD proposed. Each functional has its own relaxations. This quantity wasn't checked against measurements in GaN."], "members": [{"member": "n = 0 (Ga48N48)", "r²SCAN+rVV10": 1.96, "r²SCAN": 1.82, "PBEsol": 1.96, "LDA": 1.98, "HSE06": 1.92}, {"member": "n = 2 (Ga44Zn2Si2N48)", "r²SCAN+rVV10": 1.95, "r²SCAN": 1.81, "PBEsol": 1.96, "LDA": 1.98, "HSE06": 1.91}, {"member": "n = 4 (Ga40Zn4Si4N48)", "r²SCAN+rVV10": 1.88, "r²SCAN": 1.72, "PBEsol": 1.91, "LDA": 1.95, "HSE06": 1.81}, {"member": "n = 6 (Ga36Zn6Si6N48)", "r²SCAN+rVV10": 1.88, "r²SCAN": 1.71, "PBEsol": 1.92, "LDA": 1.96, "HSE06": 1.8}, {"member": "n = 8 (Ga32Zn8Si8N48)", "r²SCAN+rVV10": 1.88, "r²SCAN": 1.72, "PBEsol": 1.93, "LDA": 1.96, "HSE06": 1.8}, {"member": "n = 12 (Ga24Zn12Si12N48)", "r²SCAN+rVV10": 1.98, "r²SCAN": 1.85, "PBEsol": 2.06, "LDA": 2.06, "HSE06": 1.95}], "agreement": {"margin": 0.05, "all methods": {"on_each_member's_sign": {"agree": 6, "disagree": 0}, "on_each_pair's_order": {"agree": 3, "disagree": 0, "too_close_to_tell": 12}}, "r²SCAN against r²SCAN+rVV10": {"on_each_member's_sign": {"agree": 6, "disagree": 0}, "on_each_pair's_order": {"agree": 9, "disagree": 0, "too_close_to_tell": 6}, "mean_difference": -0.15, "mean_absolute_difference_as_percent_of_the_mean_size": 7.8, "mean_absolute_difference_in_changes_between_members_as_percent_of_their_mean_size": 34.6}, "PBEsol against r²SCAN+rVV10": {"on_each_member's_sign": {"agree": 6, "disagree": 0}, "on_each_pair's_order": {"agree": 3, "disagree": 0, "too_close_to_tell": 12}, "mean_difference": 0.035, "mean_absolute_difference_as_percent_of_the_mean_size": 1.8, "mean_absolute_difference_in_changes_between_members_as_percent_of_their_mean_size": 65.4}, "LDA against r²SCAN+rVV10": {"on_each_member's_sign": {"agree": 6, "disagree": 0}, "on_each_pair's_order": {"agree": 3, "disagree": 0, "too_close_to_tell": 12}, "mean_difference": 0.06, "mean_absolute_difference_as_percent_of_the_mean_size": 3.1, "mean_absolute_difference_in_changes_between_members_as_percent_of_their_mean_size": 56.8}, "HSE06 against r²SCAN+rVV10": {"on_each_member's_sign": {"agree": 6, "disagree": 0}, "on_each_pair's_order": {"agree": 9, "disagree": 0, "too_close_to_tell": 6}, "mean_difference": -0.0567, "mean_absolute_difference_as_percent_of_the_mean_size": 2.9, "mean_absolute_difference_in_changes_between_members_as_percent_of_their_mean_size": 49.4}}}, {"quantity": "the wurtzite phase's thickness coupling kt², in %", "methods_and_checks": ["DFT, for one domain at 0 K, from structures that the learned potential PET-MAD proposed. Each functional has its own relaxations. This quantity wasn't checked against measurements in GaN."], "members": [{"member": "n = 0 (Ga48N48)", "r²SCAN+rVV10": 1.6, "r²SCAN": 1.4, "PBEsol": 1.5, "LDA": 1.7, "HSE06": 1.6}, {"member": "n = 2 (Ga44Zn2Si2N48)", "r²SCAN+rVV10": 1.6, "r²SCAN": 1.4, "PBEsol": 1.4, "LDA": 1.7, "HSE06": 1.6}, {"member": "n = 4 (Ga40Zn4Si4N48)", "r²SCAN+rVV10": 1.4, "r²SCAN": 1.2, "PBEsol": 1.3, "LDA": 1.5, "HSE06": 1.3}, {"member": "n = 6 (Ga36Zn6Si6N48)", "r²SCAN+rVV10": 1.4, "r²SCAN": 1.1, "PBEsol": 1.3, "LDA": 1.5, "HSE06": 1.3}, {"member": "n = 8 (Ga32Zn8Si8N48)", "r²SCAN+rVV10": 1.4, "r²SCAN": 1.2, "PBEsol": 1.3, "LDA": 1.6, "HSE06": 1.3}, {"member": "n = 12 (Ga24Zn12Si12N48)", "r²SCAN+rVV10": 1.6, "r²SCAN": 1.4, "PBEsol": 1.6, "LDA": 1.7, "HSE06": 1.6}], "agreement": {"margin": 0.15, "all methods": {"on_each_member's_sign": {"agree": 6, "disagree": 0}, "on_each_pair's_order": {"agree": 4, "disagree": 0, "too_close_to_tell": 11}}, "r²SCAN against r²SCAN+rVV10": {"on_each_member's_sign": {"agree": 6, "disagree": 0}, "on_each_pair's_order": {"agree": 9, "disagree": 0, "too_close_to_tell": 6}, "mean_difference": -0.217, "mean_absolute_difference_as_percent_of_the_mean_size": 14.4, "mean_absolute_difference_in_changes_between_members_as_percent_of_their_mean_size": null}, "PBEsol against r²SCAN+rVV10": {"on_each_member's_sign": {"agree": 6, "disagree": 0}, "on_each_pair's_order": {"agree": 6, "disagree": 0, "too_close_to_tell": 9}, "mean_difference": -0.1, "mean_absolute_difference_as_percent_of_the_mean_size": 6.7, "mean_absolute_difference_in_changes_between_members_as_percent_of_their_mean_size": null}, "LDA against r²SCAN+rVV10": {"on_each_member's_sign": {"agree": 6, "disagree": 0}, "on_each_pair's_order": {"agree": 6, "disagree": 0, "too_close_to_tell": 9}, "mean_difference": 0.117, "mean_absolute_difference_as_percent_of_the_mean_size": 7.8, "mean_absolute_difference_in_changes_between_members_as_percent_of_their_mean_size": null}, "HSE06 against r²SCAN+rVV10": {"on_each_member's_sign": {"agree": 6, "disagree": 0}, "on_each_pair's_order": {"agree": 9, "disagree": 0, "too_close_to_tell": 6}, "mean_difference": -0.05, "mean_absolute_difference_as_percent_of_the_mean_size": 3.3, "mean_absolute_difference_in_changes_between_members_as_percent_of_their_mean_size": null}}}, {"quantity": "the wurtzite phase's C33, in GPa", "methods_and_checks": ["DFT, for one domain at 0 K, from structures that the learned potential PET-MAD proposed. Each functional has its own relaxations. Against measurements, the stiffness of stress-free cells in r²SCAN+rVV10 had errors of −2 to +5% (5 values) in GaN."], "members": [{"member": "n = 0 (Ga48N48)", "r²SCAN+rVV10": 404.0, "r²SCAN": 399.0, "PBEsol": 382.0, "LDA": 409.0, "HSE06": 401.0}, {"member": "n = 2 (Ga44Zn2Si2N48)", "r²SCAN+rVV10": 404.0, "r²SCAN": 399.0, "PBEsol": 382.0, "LDA": 409.0, "HSE06": 401.0}, {"member": "n = 4 (Ga40Zn4Si4N48)", "r²SCAN+rVV10": 395.0, "r²SCAN": 390.0, "PBEsol": 373.0, "LDA": 400.0, "HSE06": 390.0}, {"member": "n = 6 (Ga36Zn6Si6N48)", "r²SCAN+rVV10": 393.0, "r²SCAN": 388.0, "PBEsol": 372.0, "LDA": 399.0, "HSE06": 388.0}, {"member": "n = 8 (Ga32Zn8Si8N48)", "r²SCAN+rVV10": 395.0, "r²SCAN": 389.0, "PBEsol": 374.0, "LDA": 402.0, "HSE06": 389.0}, {"member": "n = 12 (Ga24Zn12Si12N48)", "r²SCAN+rVV10": 400.0, "r²SCAN": 395.0, "PBEsol": 380.0, "LDA": 408.0, "HSE06": 395.0}], "agreement": {"margin": 1.5, "all methods": {"on_each_member's_sign": {"agree": 6, "disagree": 0}, "on_each_pair's_order": {"agree": 9, "disagree": 0, "too_close_to_tell": 6}}, "r²SCAN against r²SCAN+rVV10": {"on_each_member's_sign": {"agree": 6, "disagree": 0}, "on_each_pair's_order": {"agree": 12, "disagree": 0, "too_close_to_tell": 3}, "mean_difference": -5.17, "mean_absolute_difference_as_percent_of_the_mean_size": 1.3, "mean_absolute_difference_in_changes_between_members_as_percent_of_their_mean_size": 5.7}, "PBEsol against r²SCAN+rVV10": {"on_each_member's_sign": {"agree": 6, "disagree": 0}, "on_each_pair's_order": {"agree": 12, "disagree": 0, "too_close_to_tell": 3}, "mean_difference": -21.3, "mean_absolute_difference_as_percent_of_the_mean_size": 5.4, "mean_absolute_difference_in_changes_between_members_as_percent_of_their_mean_size": 16.1}, "LDA against r²SCAN+rVV10": {"on_each_member's_sign": {"agree": 6, "disagree": 0}, "on_each_pair's_order": {"agree": 10, "disagree": 0, "too_close_to_tell": 5}, "mean_difference": 6.0, "mean_absolute_difference_as_percent_of_the_mean_size": 1.5, "mean_absolute_difference_in_changes_between_members_as_percent_of_their_mean_size": 25.3}, "HSE06 against r²SCAN+rVV10": {"on_each_member's_sign": {"agree": 6, "disagree": 0}, "on_each_pair's_order": {"agree": 12, "disagree": 0, "too_close_to_tell": 3}, "mean_difference": -4.5, "mean_absolute_difference_as_percent_of_the_mean_size": 1.1, "mean_absolute_difference_in_changes_between_members_as_percent_of_their_mean_size": 24.1}}}]}